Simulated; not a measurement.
{"what": "The least recoil energy that knocks ZnBr off a surface, as in sputtering and in the ion step of plasma atomic layer etching", "surface": "bare amorphous InGaZnO₄, then modified (O replaced by 2 Br: 4 in the cell, or 3.4 per nm²)", "kick": "It's given to the group ZnBr, led by its Zn, with ligands that it shared with its neighbours, along the outward normal. All its atoms get the same velocity, whereas a real collision usually hits one. Of a recoil of the Zn alone, only 45% would be the motion of the group as a whole, so its threshold could be quite different.", "series": "Other records change the material, its ending, the modifier, its coverage, the kicked atoms or the angle.", "method": "Born–Oppenheimer molecular dynamics in plane-wave PAW DFT, with r²SCAN in VASP, a cutoff of 400 eV and no dipole correction. It has Γ alone, Gaussian smearing of 0.08 eV, whose free energy it follows, and the PAW files Br, Ga_d, H, In_d, O and Zn.", "search": "The kicked atoms are given one common velocity, and the rest start still, at 0 K. Velocity Verlet moves them on VASP's forces, with no thermostat and a time step that keeps each move under about 0.1 Å. As bonds stretch, the electrons are solved again from spin-polarised starts, and a lower state is taken. A trial near the threshold then goes back to about where that state became the lower. The energy that it still gains is added to the outward motion of the kicked atoms and their ligands. A trial ends once the leading atom has turned back, or has come clear, with whatever it carries, by 2.5 Å more than the covalent radii's sum and at least 4 Å, or by 0.8 Å less once it's over the whole slab and pulled by under 0.2 eV/Å. One that does neither in 1.6 ps or 700 steps, or that nears the slab's next image, counts as not leaving. One that is clear counts as leaving if it has energy to spare. That is its kinetic energy along the normal, less the binding that remains and the numerical drift of the total energy, of which a hot molecule, or one with atoms that weren't kicked, is charged only its rise's share. The binding comes from the slab and the fragment calculated apart, each neutral and as it stands. Kicks are tried until one that takes it off and one that doesn't lie within 6%. That assumes that a stronger kick never does less, which can fail where the atom runs into others or can take them with it. Where that seemed likely, a weaker kick was tried too.", "limits": "This is one site and one direction, and counts only the first flight. What leaves is taken to be neutral, and the electrons stay in their lowest state that was found. Their total spin is free to change, which a real flight may be too quick for, and would then cost more. There are no vibrations, which would spread the threshold, and no spin–orbit coupling, which would lower it for a heavy open-shell atom. It isn't the ion energy at which sputtering begins, since an ion passes on only part of its energy, and that has to be turned outwards.", "check_against_measurements": "Three thresholds in r²SCAN were checked against electron-beam damage. A threshold's largest part is the energy to free an atom, which was checked by 24 elements' cohesive energies, without zero-point or spin–orbit terms. In r²SCAN those are a mean of 0.36 eV (6%) off, and the differences between elements 0.51 eV (25%), of which 94% have the right sign. The three thresholds meet the marks that were set beforehand, and those differences miss theirs, of 20%. Neither check has a surface of this sort, so it's unchecked.", "slab": "Ga₁₂In₁₂Zn₁₂Br₈H₆O₄₇, over 116 Å². The slab was cut from a glass that the learned potential PET-MAD-S 1.6 quenched from the melt, and that r²SCAN+rVV10 relaxed to zero stress. Its lower part is held, and carries three split water molecules. That potential placed the water, and annealed the slab, and r²SCAN+rVV10 then chose among several forms. Of the surface before its modification: This is one patch of 1.2 nm² of one glass, whose sites differ from each other and from other patches'. The modified layer is the lowest, in r²SCAN+rVV10 in our DFT code, of those that learned potentials proposed after 7,530 trial structures. A plasma leaves a layer that is less ordered, and often thicker. Its lattice is r²SCAN+rVV10's, from our DFT code. Its free atoms were relaxed in r²SCAN in VASP, to a largest force of 0.03 eV/Å.", "threshold_in_r²SCAN": {"eV": 4.35, "between_eV": [4.235, 4.464], "found": "as the middle of those two kicks, to within 2.6%", "the_Zn_leaves_just_above_it_as": "ZnBr₂"}, "the_kicked_atoms": {"about": "In r²SCAN, before the kick. Bonds are judged by distance, up to 1.25 times the covalent radii's sum, but none is counted between a compound's cations, and only one for an H on a non-metal. Bader's charges scatter by about 0.1 e between like atoms.", "kicked_mass_Da": 145.3, "depth_of_the_Zn_under_the_highest_atom_Å": 1.69, "bonds_to_the_rest_Å": {"Zn–O": [1.96, 1.99], "Zn–Br": [2.53], "Br–In": [2.99], "Br–Zn": [2.98]}, "bonds_within_the_group_Å": {"Zn–Br": [2.44]}, "in_the_way": "Going straight, a kicked Zn would pass 2.16 Å from Br 96. They're 2.53 Å apart at rest, and their covalent radii sum to 2.42. That atom is carried off too.", "Bader_charges_e": {"the_kicked_Zn": 1.19, "the_whole_group": 0.63, "mean_of_the_atoms_that_hold_it": {"Br": -0.54, "In": 1.7, "O": -1.26, "Zn": 1.22}}, "the_slab's_gap_on_these_k_points_eV": 1.88}, "frozen_removal_energy": {"about": "The energy to take the kicked atoms far away with every atom frozen, theirs and the slab's, as single points on the r²SCAN structure. The slab and the free atoms are each neutral, and each the lowest that a few starting spins led to. The other methods start from r²SCAN's electronic states, and only rVV10 has long-range dispersion. Nothing relaxes, so it's more than a desorption energy.", "eV": {"r²SCAN": 6.36, "r²SCAN+rVV10": 6.76, "PBEsol": 6.1, "RPBE": 4.49, "HSE06": 6.23}, "the_methods": "agree that it costs energy", "spread_eV": 2.27, "spread_%_of_r²SCAN's": 35.7, "moments_in_r²SCAN_μB": {"free ZnBr": 1, "the slab that is left": 1.0}}, "trials_in_r²SCAN": [{"kick_eV": 4.018, "outcome": "the Zn turned back", "after_fs": 641, "steps_calculated": 215, "highest_rise_of_the_group's_centre_Å": 4.03, "drift_of_the_total_energy_%_of_the_kick": 6.2}, {"kick_eV": 4.235, "outcome": "the Zn turned back", "after_fs": 698, "steps_calculated": 234, "highest_rise_of_the_group's_centre_Å": 4.55, "drift_of_the_total_energy_%_of_the_kick": 7.0}, {"kick_eV": 4.464, "outcome": "ZnBr₂ leaves", "after_fs": 965, "steps_calculated": 323, "highest_rise_of_the_group's_centre_Å": 6.65, "binding_that_remains_eV": 0.0, "spare_eV": 0.03, "drift_of_the_total_energy_%_of_the_kick": 11.2}, {"kick_eV": 4.709, "outcome": "ZnBr₂ leaves", "after_fs": 692, "steps_calculated": 232, "highest_rise_of_the_group's_centre_Å": 7.29, "binding_that_remains_eV": 0.04, "spare_eV": 0.39, "drift_of_the_total_energy_%_of_the_kick": 5.8}, {"kick_eV": 5.52, "outcome": "ZnBr₂ leaves", "after_fs": 476, "steps_calculated": 160, "highest_rise_of_the_group's_centre_Å": 7.02, "kinetic_energy_along_the_normal_eV": 1.4, "binding_that_remains_eV": 0.02, "spare_eV": 1.27, "drift_of_the_total_energy_%_of_the_kick": 3.8}, {"kick_eV": 9.2, "outcome": "ZnBr₂ leaves", "after_fs": 226, "steps_calculated": 78, "highest_rise_of_the_group's_centre_Å": 5.66, "kinetic_energy_along_the_normal_eV": 4.02, "binding_that_remains_eV": 0.04, "spare_eV": 3.88, "drift_of_the_total_energy_%_of_the_kick": 1.4}], "the_slowest_flight_that_left": {"about": "In r²SCAN, after the kick of 4.464 eV. The rise, the kinetic energy and the pull are along the normal, for the centre of mass of the kicked atoms with any ligands that hung on them, less any that have broken away. Their moment is that within the PAW spheres, which hold only part of it.", "columns": ["fs", "rise_Å", "kinetic_energy_eV", "the_cell's_potential_energy_eV", "pull_back_eV_per_Å", "moment_μB"], "rows": [[23.04, 0.54, 3.66, 0.71, 2.36, 0.0], [47.04, 1.03, 2.55, 1.55, 1.9, 0.0], [77.04, 1.53, 1.81, 2.14, 1.04, 0.0], [110.04, 2.01, 1.38, 2.32, 0.78, 0.0], [149.04, 2.5, 1.14, 2.42, -0.05, 0.0], [191.04, 3.02, 1.07, 2.54, 0.77, 0.0], [239.04, 3.52, 0.61, 2.72, 0.63, 0.0], [302.03, 4.02, 0.35, 2.91, 0.27, 0.0], [365.03, 4.51, 0.48, 2.86, 1.25, 0.0], [485.03, 5.01, 0.09, 3.16, 0.39, 0.0], [602.02, 5.5, 0.17, 3.26, -0.17, 0.0], [791.02, 6.01, 0.08, 3.69, -0.72, 0.0], [911.01, 6.51, 0.19, 3.27, 0.56, 0.0]], "hardest_pull_eV_per_Å": 2.44, "at_a_rise_of_Å": 0.73, "as_ZnBr₂_comes_clear": {"angle_from_the_normal_deg": 42, "kinetic_energy_of_its_sideways_motion_eV": 0.11, "kinetic_energy_of_its_rotation_and_vibration_eV": 0.43, "kinetic_energy_of_the_slab_eV": 0.76, "largest_move_of_an_atom_of_the_slab_Å": 3.01}}, "tests_of_the_method": {"The frozen removal energy in r²SCAN on a shifted 2×2 mesh": {"eV": 6.38, "difference_eV": 0.02, "difference_%": 0.4}}, "structure": {"about": "In Å, with atoms counted from 0.", "cell": [[10.829, 0.0, 0.0], [0.318, 10.751, 0.0], [0.0, 0.0, 25.9]], "symbols": ["O", "O", "Zn", "Zn", "O", "In", "In", "O", "O", "O", "Zn", "O", "O", "In", "Ga", "Ga", "O", "O", "O", "O", "O", "Zn", "O", "In", "In", "O", "O", "O", "O", "In", "O", "In", "Zn", "O", "Ga", "Zn", "In", "O", "Zn", "O", "O", "H", "H", "O", "H", "H", "O", "H", "H", "In", "O", "O", "O", "O", "Ga", "O", "O", "Zn", "O", "O", "Ga", "O", "O", "O", "O", "Ga", "Ga", "In", "Zn", "Zn", "In", "In", "Ga", "O", "O", "O", "Ga", "O", "O", "Zn", "Zn", "O", "O", "O", "Ga", "Ga", "Ga", "O", "Br", "Br", "O", "Br", "Br", "Br", "Br", "Br", "Br"], "positions": [[8.868, 9.608, 3.05], [4.489, 2.702, 5.114], [3.717, 7.121, 3.902], [6.086, 3.032, 4.03], [6.423, 4.947, 3.963], [3.377, 4.463, 5.578], [2.622, 1.39, 5.402], [1.716, 3.176, 5.243], [3.888, 10.652, 4.162], [0.259, 7.92, 5.051], [0.766, 6.134, 4.088], [2.601, 5.678, 4.016], [10.501, 5.272, 5.447], [7.698, 0.346, 4.124], [4.83, 9.322, 5.173], [9.493, 8.29, 4.071], [5.386, 7.717, 4.442], [3.435, 8.628, 6.243], [8.09, 4.944, 6.619], [6.345, 10.305, 5.376], [8.415, 7.617, 5.45], [1.709, 9.127, 5.236], [9.246, 10.39, 5.787], [6.727, 6.307, 5.645], [10.23, 7.105, 6.838], [7.258, 2.042, 5.269], [2.184, 5.177, 7.183], [3.678, 0.929, 7.12], [9.913, 2.411, 6.734], [0.573, 3.853, 6.89], [4.987, 5.459, 6.582], [7.68, 9.351, 6.783], [4.381, 7.154, 7.381], [0.994, 0.127, 5.881], [10.218, 0.599, 6.681], [8.079, 2.971, 6.749], [5.629, 1.426, 6.6], [6.286, 7.765, 7.385], [2.419, 8.978, 7.968], [6.467, 2.804, 7.964], [10.09, 6.826, 2.95], [9.985, 6.903, 2.0], [9.552, 5.044, 5.396], [6.706, 1.677, 2.732], [6.159, 1.301, 2.038], [6.772, 5.285, 3.134], [2.513, 8.651, 3.381], [1.832, 8.44, 2.737], [3.297, 10.146, 3.561], [2.44, 5.514, 9.318], [0.592, 8.456, 7.877], [3.384, 7.385, 8.959], [10.18, 5.545, 8.375], [6.998, 5.753, 9.201], [10.277, 9.285, 9.108], [8.803, 8.303, 8.349], [6.653, 0.12, 7.961], [5.572, 4.549, 8.306], [2.945, 10.166, 9.359], [1.507, 2.232, 8.106], [2.949, 1.242, 8.876], [9.991, 0.293, 8.513], [4.222, 4.521, 9.707], [4.515, 1.617, 9.863], [8.892, 3.325, 9.354], [8.411, 4.87, 8.464], [7.148, 7.611, 9.182], [6.691, 1.313, 9.582], [4.133, 8.758, 10.14], [9.063, 0.713, 12.357], [1.093, 2.799, 12.183], [10.731, 2.082, 9.444], [4.766, 3.177, 10.838], [8.201, 7.834, 10.946], [1.678, 1.466, 10.71], [9.124, 5.143, 11.388], [8.383, 3.388, 11.322], [8.118, 10.882, 10.97], [0.997, 4.02, 10.253], [0.634, 7.951, 11.843], [1.751, 10.383, 11.021], [6.621, 3.013, 10.861], [6.014, 8.831, 10.106], [10.873, 9.478, 10.823], [8.293, 6.562, 12.251], [7.204, 9.359, 11.444], [10.585, 5.37, 10.275], [0.995, 6.665, 10.503], [3.813, 3.1, 12.962], [3.045, 8.638, 12.399], [9.913, 2.247, 11.417], [6.565, 9.65, 13.63], [0.261, 0.336, 13.665], [6.332, 5.884, 13.18], [9.94, 7.564, 13.705], [0.642, 4.369, 14.044], [7.936, 2.559, 13.676]], "held_atoms": [0, 1, 2, 3, 4, 5, 6, 7, 8, 9, 10, 11, 12, 13, 14, 15, 16, 17, 18, 19, 20, 21, 22, 23, 24, 25, 26, 27, 28, 29, 30, 31, 32, 33, 34, 35, 36, 37, 38, 39, 40, 41, 42, 43, 44, 45, 46, 47, 48], "kicked_atoms": [69, 92], "direction_of_the_kick": [0, 0, 1], "moves_of_over_0.2_Å_by_the_end_of_the_trial_at_4.464_eV": {"Zn 69": [-1.04, 3.12, 6.71], "O 77": [0.07, -0.06, -0.18], "Br 88": [0.04, 0.37, 0.04], "Br 89": [-0.06, 0.23, 0.14], "Br 92": [-2.13, 5.18, 6.6], "Br 93": [0.33, -0.36, 0.25], "Br 94": [0.16, -0.16, 0.08], "Br 95": [0.3, -3.0, 0.12], "Br 96": [-0.57, 0.9, 3.24]}}, "run_times": ["r²SCAN relaxation in VASP (97 atoms): 1,021 s on 16 vCPUs (AMD EPYC).", "single point in VASP (r²SCAN), 8 runs (94 to 97 atoms): 267 to 1,060 s each on 16 vCPUs (AMD EPYC, Intel Xeon).", "single points of a free atom or molecule in VASP, in several spin states (r²SCAN), 5 runs (2 to 3 atoms): 61 to 67 s each on 16 vCPUs (AMD EPYC).", "a leg of a r²SCAN trajectory in VASP, 32 runs (97 atoms): 433 to 5,371 s each on 16 vCPUs (AMD EPYC, Intel Xeon).", "single points in VASP (r²SCAN, r²SCAN+rVV10, PBEsol, RPBE), 2 runs (95 to 97 atoms): 376 to 945 s each on 16 vCPUs (AMD EPYC).", "single points of a free atom or molecule in VASP, in several spin states (r²SCAN, r²SCAN+rVV10, PBEsol, RPBE) (2 atoms): 131 s on 16 vCPUs (AMD EPYC).", "r²SCAN single point in VASP, with Bader's charges by critic2 (97 atoms): 254 s on 16 vCPUs (AMD EPYC).", "single points in VASP (r²SCAN, HSE06), 2 runs (95 to 97 atoms): 1,453 to 2,502 s each on 16 vCPUs (AMD EPYC).", "single points of a free atom or molecule in VASP, in several spin states (r²SCAN, HSE06) (2 atoms): 81 s on 16 vCPUs (AMD EPYC)."]}